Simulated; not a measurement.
{"formula": "Co2V2O7", "space_group": "C2/m", "property": "band gap and magnetic moments under pressure", "method": {"name": "r²SCAN+U (U = 2.3 eV on Co and 1 eV on V), from cells of slightly less and more volume with the shape and atoms relaxed, at 0 K", "program": "dft", "known_error": "In our tests of r²SCAN on nine mostly stiff crystals without moments, the gap's dE/d ln V was on average 1.0 eV from the measured one and its dE/dP 7 meV per GPa, though a soft crystal's error per GPa can be many times that, and those tests say nothing of a magnet's slopes."}, "notes": ["The remaining notes are on the crystal's structure and ground state.", "In our tests on oxides, the gap in r²SCAN with a U missed measured ones by 0.5 eV on average, and was about as often too wide as too narrow.", "r²SCAN+U can choose the wrong magnetic order, or give one to a crystal that really has none."], "caution": "Some of these results are doubtful; see the notes after them.", "values": {"gap_slope_with_pressure_meV_per_GPa": -26.9, "gap_slope_with_log_volume_eV": 3.06, "least_direct_gap_slope_with_log_volume_eV": 3.38, "log_moment_slope_with_log_volume": 0.05, "hydrostatic_bulk_modulus_GPa": 114}, "structure": {"cell": {"a": 6.384, "b": 8.53, "c": 4.963, "beta": 102.07}, "sites": [["Co", "4g", 0, 0.3134, 0], ["V", "4i", 0.2464, 0, 0.401], ["O", "2c", 0, 0, 0.5], ["O", "4i", 0.4194, 0, 0.7252], ["O", "8j", 0.2336, 0.1684, 0.2136]], "relaxed_in": "r²SCAN+U (U = 2.3 eV on Co and 1 eV on V)", "starting_structure": "a calculated one from the Open Quantum Materials Database"}, "ground_state": {"method": "r²SCAN+U", "program": "dft", "energy_above_hull_meV_per_atom": 31, "band_gap_eV": 1.83, "magnetic_order": "antiferromagnetic"}, "notes_on_the_results": {"notes": ["With 2% less and more volume (steps of 0.02 in ln V), and the shape and atoms relaxed, in the same magnetic order, the pressure changes by +2.36 and −2.18 GPa, which is a bulk modulus of 114 GPa. Each 1% of volume changes a by 0.36%, b by 0.53% and c by 0.18%, and the angles too.", "The r²SCAN+U gap changes by −60 meV when squeezed and by +62 meV when stretched, so dE/d ln V is 3.06 eV and dE/dP is −26.9 meV per GPa.", "The least direct gap changes by −64 meV when squeezed and by +71 meV when stretched, so its dE/d ln V is 3.38 eV and its dE/dP is −29.7 meV per GPa.", "The integral of the spin density's size, which is 0.54 μB per atom, changes by −0.10% when squeezed and by +0.10% when stretched, so d ln m/d ln V is 0.05.", "Its elastic constants didn't settle whether the structure is mechanically stable, and these results are for it with its symmetry kept.", "The remaining notes are on the crystal's structure and ground state.", "The crystal lies 31 meV per atom above another structure of this formula, a measured one (COD 9007600) in space group P2_1/c."]}, "run_times": {"this_property": ["r²SCAN+U relaxation in a fixed cell, 9 runs (22 atoms, 147 k-points, spin-polarised): from 29 s (3 steps) to 59 s (6 steps) on 16 vCPUs (AMD EPYC), summing to 6.2 min.", "r²SCAN+U single point with band energies, 3 runs (22 atoms, 147 k-points, bands at 56 k-points, spin-polarised): 23 to 32 s each on 16 vCPUs (AMD EPYC), summing to 78 s.", "Together these used 2.0 vCPU-hours."]}}